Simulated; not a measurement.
{"formula": "Fe4Co8GaSi3", "space_group": "R-3m", "property": "electric field gradients and quadrupole couplings", "method": {"name": "r²SCAN", "program": "dft", "known_error": "In our tests on 74 crystals, none a known magnet or with a U, 83 quadrupole couplings lay typically 10% from the measured ones, but small ones can be far off, and in four salts with nearly degenerate d orbitals Fe's Mössbauer splittings were mostly 1.6 to 3 times too large."}, "notes": ["The gradients are for atoms at rest. Vzz is the tensor's principal value of largest size. A coupling is the size of eQVzz/h, for the isotope's tabulated quadrupole moment Q (Stone, IAEA, INDC(NDS)-0833, 2021). A site's number counts its element's sites in the structure's order.", "The gradients are those of the magnetic state, whose order, uneven filling of the orbitals or slight distortion can give a site a gradient or an asymmetry that the structure's symmetry forbids. Where it makes a site's atoms differ, the largest is given. An NQR line leaves out the hyperfine field of that order, which would split it.", "The remaining notes are on the crystal's structure and ground state.", "r²SCAN can give a metal moments that are too large, or that the real one lacks, and can choose the wrong order."], "values": {"sites": {"Fe1": {"Vzz_1e21_V_per_m2": -0.67, "asymmetry": 0.0}, "Fe2": {"Vzz_1e21_V_per_m2": 0.79, "asymmetry": 0.0}, "Co1": {"Vzz_1e21_V_per_m2": -0.02}, "Co2": {"Vzz_1e21_V_per_m2": -0.26, "asymmetry": 0.0, "isotope": "59Co", "quadrupole_coupling_size_MHz": 2.68, "highest_NQR_line_MHz": 0.573}, "Co3": {"Vzz_1e21_V_per_m2": 0.62, "asymmetry": 0.0, "isotope": "59Co", "quadrupole_coupling_size_MHz": 6.33, "highest_NQR_line_MHz": 1.36}, "Co4": {"Vzz_1e21_V_per_m2": -0.23, "asymmetry": 0.0, "isotope": "59Co", "quadrupole_coupling_size_MHz": 2.33, "highest_NQR_line_MHz": 0.499}, "Ga": {"Vzz_1e21_V_per_m2": 0.9, "asymmetry": 0.0, "Vzz_axis": "along c (towards a neighbouring Co)", "isotope": "69Ga", "quadrupole_coupling_size_MHz": 3.73, "highest_NQR_line_MHz": 1.86}, "Si1": {"Vzz_1e21_V_per_m2": -0.3, "asymmetry": 0.0}, "Si2": {"Vzz_1e21_V_per_m2": -0.22, "asymmetry": 0.0}}}, "structure": {"cell": {"a": 3.971, "c": 38.906}, "sites": [["Fe", "6c", 0, 0, 0.1253], ["Fe", "6c", 0, 0, 0.3751], ["Co", "6c", 0, 0, 0.0643], ["Co", "6c", 0, 0, 0.1875], ["Co", "6c", 0, 0, 0.311], ["Co", "6c", 0, 0, 0.4381], ["Ga", "3a", 0, 0, 0], ["Si", "3b", 0, 0, 0.5], ["Si", "6c", 0, 0, 0.2498]], "relaxed_in": "r²SCAN", "starting_structure": "a calculated one from the Materials Project"}, "ground_state": {"method": "r²SCAN", "program": "dft", "energy_above_hull_meV_per_atom": 0, "magnetic_order": "ferromagnetic"}, "notes_on_the_results": {"notes": ["By Löwdin's projections, Ga's p orbital along the axis of Vzz holds 1.00 electrons, and the two across it 1.00 each on average. These counts move charge from anions to cations, so they compare only between sites with like neighbours, and to about 0.03 electron. In our tests an imbalance of under 0.2 electron followed the gradient poorly.", "At Fe1, Fe2, Co1, Co2, Co3, Co4, Si1 and Si2, a coarser mesh of k-points may change the gradient by up to a quarter, or by 0.04 × 10²¹ V/m² where it is small.", "At Co1 the asymmetry comes out as 0.00, and 59Co's coupling and highest NQR line as 0.224 and 0.048 MHz. Only Vzz is given as a value, and it shows only that the gradient is near zero, since in a metal so small a one may be mostly the k-mesh's noise."]}, "run_times": {"this_property": ["r²SCAN single point with electric field gradients, 2 runs (16 atoms, spin-polarised): 35 s (675 k-points) and 52 s (1,024 k-points) on 16 vCPUs (AMD EPYC).", "r²SCAN single point (16 atoms, 1,352 k-points, spin-polarised): 2.0 min on 16 vCPUs (AMD EPYC).", "Together these used 56 vCPU-minutes."]}}